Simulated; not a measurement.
{"formula": "RbZnBe3F9", "space_group": "P-6c2", "property": "point defect", "of": {"defect": "interstitial Be"}, "method": {"name": "r²SCAN supercell at one k-point, searched from several starting structures in PBEsol, relaxed in VASP, given its energies by single points in our DFT code, corrected for its size, and set against HSE06's band edges", "program": "VASP 6.6.1 for the supercells' structures, with our DFT code for their energies, our DFT code for the band edges and the permittivity, and pydefect 0.10.1 for the correction", "known_error": "This sort of defect wasn't checked systematically, but donors' levels deeper than 0.1 eV were 0.4 eV from measured ones on average, and anion vacancies' 0.6 eV; formation energies were 0.5 eV off for Schottky and Frenkel pairs, nearly all in halides, and a like calculation of neutral oxygen vacancies was 0.8 eV off. All those tests but the oxygen vacancies' had VASP's energies for the supercells, and not our DFT code's. The cells weren't relaxed again in our DFT code, which would usually change the energies only slightly. A capture's relaxation and emission peak are more sensitive to that."}, "notes": ["Charges from +2 to 0 were calculated, in a supercell of 84 atoms whose images lie 9.7 Å apart. There, at one mean-value k-point, away from Γ, VASP relaxed seven defect structures with PBEsol, and then, with r²SCAN, the best at each charge that the defect held. A relaxation stops, often at its first step in the second functional, once it is predicted to gain under 4 meV more in the first or 8 meV in the second, and that gain is counted. One that runs out of steps may have up to 50 meV left. The size correction (after Kumagai and Oba) uses a static permittivity of 4.3 to 5.1 by axis.", "The remaining notes are on the crystal's structure and ground state.", "The gap of a halide in r²SCAN is typically 25 to 35% too narrow, by our tests."], "caution": "Some of these results are doubtful; see the notes after them.", "values": {"host_band_gap_eV": 8.8, "stable_charges": [2, 1, 0], "further_charges_may_be_stable": true, "transition_levels": [{"charges": "+2/+1", "above_valence_band_eV": 5.72, "below_conduction_band_eV": 3.08}, {"charges": "+1/0", "above_valence_band_eV": 8.72, "below_conduction_band_eV": 0.09}], "formation_energy_with_fermi_level_at_valence_band_top_eV": {"+2": -7.31, "+1": -1.58, "0": 7.13}, "formation_energy_with_fermi_level_in_mid_gap_eV": 1.5, "growth_for_these_energies": {"favours_the_defect": "most", "chemical_potentials_from_elements_at_0_K_eV": {"Be": -2.57}, "in_equilibrium_with": ["elemental Zn", "solid BeF₂ from the Materials Project", "solid RbBe₂F₅ from the Materials Project"]}, "opposite_growth": {"chemical_potentials_from_elements_at_0_K_eV": {"Be": -8.39}, "in_equilibrium_with": ["F₂ gas at 1000 K and 1 bar", "solid Rb₂Zn₂Be₃F₁₂ from the Materials Project"], "adds_to_formation_energy_eV": 5.82}, "unpaired_electrons": {"+2": 0, "+1": 1, "0": 0}, "capture_of_a_carrier": {"charge_before": 1, "captures": "hole", "zero_phonon_line_eV": 5.72, "relaxation_energy_eV": 2.42, "mean_phonon_energy_meV": 57, "huang_rhys_factor": null, "classical_barrier_to_nonradiative_capture_eV": null, "emission_peak_if_radiative_eV": 3.3, "emission_width_at_300_K_eV": 0.98}}, "structure": {"cell": {"a": 6.675, "c": 9.674}, "sites": [["Rb", "2a", 0, 0, 0], ["Zn", "2c", "1/3", "2/3", 0], ["Be", "6k", 0.4561, 0.0559, 0.25], ["F", "6k", 0.4249, 0.2766, 0.25], ["F", "12l", 0.0817, 0.4213, 0.1192]], "relaxed_in": "r²SCAN", "starting_structure": "a calculated one from the Materials Project"}, "ground_state": {"method": "r²SCAN", "program": "our DFT code", "energy_above_hull_meV_per_atom": 0, "magnetic_order": "none"}, "notes_on_the_results": {"notes": ["Aligned by the mean electrostatic potential, HSE06's valence-band top lies 1.43 eV below r²SCAN's, and its conduction-band bottom 0.39 eV above r²SCAN's, whose gap is 6.98 eV with the supercell's settings. Unless it is said below, a deep level stays put while those edges move, so its depth changes by that edge's shift.", "The formation energies and levels are from single points in our DFT code with r²SCAN, at the same k-point, on the structures that VASP relaxed: the perfect cell's and the defect's at charges of +2, +1 and 0. The elements' energies are our DFT code's too, as the chemical potentials are. The structures, the spins, the orbitals that decide which states count and the relaxation that follows a capture are VASP's. So are r²SCAN's own gap and band edges above, and the energy by which the perfect crystal traps a carrier, which therefore compares only roughly with the energies here.", "At a charge of +2, it has 4 F at 1.53 to 1.62 Å, and one F atom has moved 1.6 Å towards it. At a charge of +1, with one unpaired electron and 65% of the atoms' spin on one Zn, it has 4 F at 1.54 to 1.61 Å, and 2 F atoms have moved 1.1 to 1.4 Å off their sites. At a charge of 0, it has 12 F at 2.83 to 2.96 Å and 6 Be at 3.02 Å.", "From its element at 0 K, whatever else that would form, it costs 2.57 eV less.", "At a charge of +1 the defect can capture a hole from the valence-band top, which frees 5.72 eV. The atoms then move, by 9.1 amu^½ Å in mass-weighted distance, and give 2.42 eV to phonons, so the emission peaks at 3.30 eV. Of that relaxation, 0.58 eV is the correction for the cell's size, mostly for the ions' polarisation beyond it. The motion and its forces are only those within the cell. By the forces that set off that motion, the phonons' mean energy is 57 meV. That makes the band 0.87 eV wide at half its height in the cold, and 0.98 eV at 300 K. The classical barrier to capture and the Huang–Rhys factor are too sensitive to the small forces that were left on the initial structure to be given. Any error in HSE06's gap passes into these energies. Stiff modes rule the phonons' mean energy, and far softer ones the atoms' motion, so a Huang–Rhys factor made from that energy couldn't be trusted. The hole is taken from its band's edge, though by this method it first traps itself in this crystal, by 1.62 eV, which would lower the zero-phonon line by as much. In our tests in GaN, this method's emission peaks were 0.15 to 0.9 eV too low.", "No run was made at a negative charge, since the search stops where PBEsol shows no level of the defect's own for more electrons, so such a state isn't ruled out.", "F₂ is taken as no richer than at 1000 K and 1 bar, and all else is at 0 K. With the Fermi level less than 3.65 eV above the valence-band top its energy is below zero, so it would form until it had pushed the Fermi level back.", "The size correction reaches 1.6 eV, so the energy at a charge of +2 is less sure. The level (+1/0) lies inside r²SCAN's own conduction band, and would leave the gap if it moved with that edge to HSE06's. Each charge's spin was chosen at a k-point that splits degenerate levels, and in PBEsol unless another came close there, so a higher one may be the true one. Only its likeliest places were calculated, so a lower one may have been missed. Only the nearest neighbours are listed, so longer bonds may be left out. HSE06 often makes so wide a gap too narrow, by a few tenths of an eV or, in the widest, by over 2 eV, so levels may lie further from one edge or both than is given, and one just inside the true gap may be missed. The edges' error also passes into the formation energies of charged states, and of those with a shallow or localised carrier."]}, "run_times": {"this_property": ["Our DFT code, r²SCAN single point (28 atoms, 48 k-points): 18 s on 4 vCPUs (Intel Xeon).", "Our DFT code, HSE06 single point with band energies (28 atoms, 18 k-points, bands at 1 k-point): 59 s on 16 vCPUs (Intel Xeon).", "Our DFT code, r²SCAN single point with band energies (28 atoms, 75 k-points, bands at 4 k-points): 26 s on 4 vCPUs (Intel Xeon).", "Our DFT code, r²SCAN DFPT Γ-point phonons, permittivity and Born charges with their ground state (28 atoms, 48 k-points, further k-points of its own for the field's response): 1.8 min on 16 vCPUs (Intel Xeon).", "pydefect, finite-size charge corrections, 9 runs: 2 to 4 s each on 4 vCPUs, summing to 27 s.", "Our DFT code, r²SCAN single point, 4 runs (1 k-point): from 21 s (84 atoms) to 57 s (85 atoms, spin-polarised, charged cell) on 4 vCPUs (Intel Xeon), summing to 2.1 min.", "Its runs, timed or not, include those on the perfect crystal, and any on an element, but not those behind its hull of competing phases."]}}